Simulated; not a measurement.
{"formula": "Cu2HgSnTeS3", "space_group": "I-42m", "property": "random alloy", "of": {"alloy": "Cu2HgSn(Te1-xSx)4", "x": 0.75}, "method": {"name": "r²SCAN+rVV10 on a special quasirandom cell of 80 atoms, at 0 K and without the entropy of mixing; the gap is HSE06's without spin–orbit coupling, self-consistent on one k-point, plus what a dense mesh adds in the end members, and with degenerate band edges averaged", "program": "The DFT code, and icet 4.0 for the arrangement", "known_error": "In our tests on 80 compounds of Cu or Ag, HSE06 missed the measured gap by 0.35 eV on average, and was usually too narrow."}, "notes": ["The distances are means over each shared site's 4 nearest atoms."], "structure": {"cell": {"a": 5.716, "c": 11.263}, "sites": [["Cu", "4d", 0, 0.5, 0.25], ["Hg", "2a", 0, 0, 0], ["Sn", "2b", 0, 0, 0.5], [{"Te": 0.25, "S": 0.75}, "8i", 0.2421, 0.2421, 0.3581]], "relaxed_in": "r²SCAN+rVV10", "starting_structure": "one between the relaxed Cu2HgSnTe4 and Cu2HgSnS4, both begun in the structure of Cu2HgSnTe4, which is a calculated one from the Materials Project"}, "values": {"band_gap_eV": 0.58, "band_gap_with_spin_orbit_eV": null, "gap_type": "direct", "valence_top_at": "Γ", "conduction_bottom_at": "Γ", "bowing_at_this_x_eV": null, "end_members_gaps_in_this_structure_eV": {"Cu2HgSnS4": 0.71}, "mixing_energy_meV_per_atom": 26.9, "interaction_parameter_eV_per_shared_site": 0.287, "formation_energy_eV_per_atom": -0.305, "density_g_per_cm3": 6.05, "volume_Å3_per_atom": 23.0, "volume_above_vegards_law_percent": -0.1, "mean_nearest_neighbour_distances_Å": {"Cu–Te": 2.57, "Cu–S": 2.3, "Hg–Te": 2.77, "Hg–S": 2.59, "Sn–Te": 2.73, "Sn–S": 2.46}}, "ground_state": {"method": "r²SCAN+rVV10", "program": "dft", "energy_above_hull_meV_per_atom": 71}, "notes_on_the_results": {"notes": ["The gap with spin–orbit coupling has no value, since the coupling was calculated in r²SCAN+rVV10, whose gap is too small here, beside the coupling's strength in these elements, for its change to be carried over safely to HSE06.", "The bowing has no value, since Cu2HgSnTe4 has no gap without exact exchange, and in HSE06 its bands may come closer than the 0.39 eV at the points that were read, or be inverted.", "Among measured and predicted phases the hull is of Cu3SnS4 (I-42m), HgTe (F-43m) and SnS (Pnma), and lies 44 meV per atom below the end members in this structure, from which the mixing energy is taken.", "The structure is the supercell's average, in Cu2HgSnTe4's symmetry, and the atoms lie up to 0.43 Å from its sites. A learned potential took the relaxation's first steps, and DFT finished it.", "The formation energy is relative to fcc Cu, solid Hg, grey Sn, orthorhombic S₈ and trigonal Te."]}, "run_times": {"this_property": ["r²SCAN+rVV10 single point, 5 runs (8 atoms): from 11 s (147 k-points, light settings) to 56 s (392 k-points) on 4 vCPUs, summing to 2.3 min.", "r²SCAN+rVV10 relaxation (8 atoms, 147 k-points, 5 steps): 12 s on 16 vCPUs (AMD EPYC).", "r²SCAN+rVV10 single point with band energies, 2 runs (8 atoms, 200 k-points): 13 s (bands at 100 k-points) and 22 s (bands at 301 k-points) on 16 vCPUs (AMD EPYC).", "r²SCAN+rVV10 single point with band energies, 4 runs: from 5 s (8 atoms, 10 k-points, bands at 3 k-points) to 4.3 min (80 atoms, 1 k-point, bands at 5 k-points) on 4 vCPUs (Intel Xeon), summing to 5.1 min.", "r²SCAN+rVV10 single point with density of states (8 atoms, 75 k-points, 600-point k-mesh for the density of states): 47 s on 4 vCPUs (Intel Xeon).", "r²SCAN+rVV10+SOC single point with density of states (8 atoms, 75 k-points, 600-point k-mesh for the density of states): 70 s on 16 vCPUs (AMD EPYC).", "r²SCAN+rVV10+SOC single point with band energies (8 atoms, 75 k-points, bands at 8 k-points): 16 s on 16 vCPUs (AMD EPYC).", "r²SCAN+rVV10+SOC single point with band energies, 2 runs (8 atoms, 10 k-points, bands at 3 k-points): 12 to 28 s each on 4 vCPUs (Intel Xeon).", "The learned potential PET-MAD, first guess at the structure, which DFT may not use (8 atoms): 12 s on 4 vCPUs (AMD EPYC).", "r²SCAN+rVV10 single point, 7 runs (8 atoms): from 10 s (200 k-points, light settings) to 21 s (80 k-points) on 4 vCPUs (AMD EPYC), summing to 1.7 min.", "r²SCAN+rVV10 relaxation, 2 runs (5 steps): 7 s (8 atoms, 245 k-points) and 89 s (80 atoms, 2×2×2 k-mesh) on 16 vCPUs (AMD EPYC).", "r²SCAN+rVV10 single point with band energies, 2 runs (8 atoms, 245 k-points): 13 s (bands at 115 k-points) and 22 s (bands at 401 k-points) on 16 vCPUs (AMD EPYC).", "r²SCAN+rVV10 single point with band energies, 2 runs (8 atoms, 245 k-points): 10 s (bands at 11 k-points) and 12 s (bands at 14 k-points) on 4 vCPUs (AMD EPYC).", "The learned potential PET-MAD, relaxations of the shaken end members, with the choice of their supercell (80 atoms): 53 s on 4 vCPUs (AMD EPYC).", "HSE06 single point with band energies, 4 runs (8 atoms, bands at 3 k-points): from 21 s (10 k-points) to 3.5 min (75 k-points) on 16 vCPUs (Intel Xeon), summing to 6.8 min.", "icet and the learned potential PET-MAD, search for a special quasirandom structure, and its relaxation to start DFT from (80 atoms): 66 s on 4 vCPUs (AMD EPYC).", "HSE06 single point with unfolded bands, 2 runs (80 atoms, 1 k-point, bands at 1 k-point): 14 to 23 min each on 16 vCPUs.", "r²SCAN+rVV10+SOC single point with band energies (80 atoms, 1 k-point, bands at 1 k-point): 68 s on 16 vCPUs (AMD EPYC).", "Together these used 14 vCPU-hours.", "Of these, the runs added for a random alloy's supercell (methods run: r²SCAN+rVV10, a learned potential, HSE06, r²SCAN+rVV10+SOC) used 14 vCPU-hours.", "A calculation may also rest on runs that weren't added for it.", "Its runs, timed or not, include those on its pure end members."]}}